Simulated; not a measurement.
{"formula": "Eu4B4O11F2", "space_group": "C2/c", "property": "electric field gradients and quadrupole couplings", "method": {"name": "r²SCAN", "program": "dft", "known_error": "In our tests on 74 crystals, none a known magnet or with a U, 83 quadrupole couplings lay typically 10% from the measured ones, but small ones can be far off, and in four salts with nearly degenerate d orbitals Fe's Mössbauer splittings were mostly 1.6 to 3 times too large."}, "notes": ["The gradients are for atoms at rest. Vzz is the tensor's principal value of largest size. A coupling is the size of eQVzz/h, for the isotope's tabulated quadrupole moment Q (Stone, IAEA, INDC(NDS)-0833, 2021). A site's number counts its element's sites in the structure's order.", "Spin–orbit coupling is left out, which can move the gradients at and beside Eu. In our tests it moved some heavy elements' by next to nothing, and Bi's in Bi₂Se₃ by over half.", "The gradients are those of the magnetic state, whose order, uneven filling of the orbitals or slight distortion can give a site a gradient or an asymmetry that the structure's symmetry forbids. Where it makes a site's atoms differ, the largest is given. An NQR line leaves out the hyperfine field of that order, which would split it.", "The remaining notes are on the crystal's structure and ground state.", "r²SCAN puts Eu's filled 4f levels too high, which narrows the gap of a compound of divalent Eu or closes it, and its volume can be 5% too small. It also binds trivalent Eu too weakly, by about 0.6 eV for each Eu atom beyond its usual error, in our test against measurement.", "Beside the open 4f shell of trivalent Ce, Eu or Yb, the gap in r²SCAN usually opens at the 4f levels, and was 4 to 8 times too narrow in our tests on five oxides.", "r²SCAN can choose the wrong magnetic order, or give one to a crystal that really has none."], "caution": "Some of these results are doubtful; see the notes after them.", "values": {"sites": {"Eu1": {"Vzz_1e21_V_per_m2": null}, "Eu2": {"Vzz_1e21_V_per_m2": null}, "B1": {"Vzz_1e21_V_per_m2": -0.89, "asymmetry": 0.93, "Vzz_axis": "at 25° to its shortest bond (to O)", "isotope": "11B", "quadrupole_coupling_size_MHz": 0.877, "highest_NQR_line_MHz": 0.498}, "B2": {"Vzz_1e21_V_per_m2": 2.75, "asymmetry": 0.24, "Vzz_axis": "at 89° to its shortest bond (to O)", "isotope": "11B", "quadrupole_coupling_size_MHz": 2.7, "highest_NQR_line_MHz": 1.36}, "O1": {"Vzz_1e21_V_per_m2": 7.73, "asymmetry": 0.48, "isotope": "17O", "quadrupole_coupling_size_MHz": 4.79, "highest_NQR_line_MHz": 1.38}, "O2": {"Vzz_1e21_V_per_m2": -5.56, "asymmetry": 0.55, "isotope": "17O", "quadrupole_coupling_size_MHz": 3.44, "highest_NQR_line_MHz": 0.98}, "O3": {"Vzz_1e21_V_per_m2": 7.42, "asymmetry": 0.26, "isotope": "17O", "quadrupole_coupling_size_MHz": 4.59, "highest_NQR_line_MHz": 1.36}, "O4": {"Vzz_1e21_V_per_m2": 5.05, "asymmetry": 0.06, "isotope": "17O", "quadrupole_coupling_size_MHz": 3.12, "highest_NQR_line_MHz": 0.937}, "O5": {"Vzz_1e21_V_per_m2": -4.97, "asymmetry": 0.95, "isotope": "17O", "quadrupole_coupling_size_MHz": 3.07, "highest_NQR_line_MHz": 0.819}, "O6": {"Vzz_1e21_V_per_m2": 4.5, "asymmetry": 0.16, "isotope": "17O", "quadrupole_coupling_size_MHz": 2.79, "highest_NQR_line_MHz": 0.832}, "F": {"Vzz_1e21_V_per_m2": -2.11, "asymmetry": 0.58}}}, "structure": {"cell": {"a": 13.719, "b": 4.688, "c": 13.702, "beta": 90.84}, "sites": [["Eu", "8f", 0.0611, 0.0134, 0.3707], ["Eu", "8f", 0.22, 0.0125, 0.1285], ["B", "8f", 0.0929, 0.4656, 0.2139], ["B", "8f", 0.0947, 0.4558, 0.5254], ["O", "4e", 0, 0.3412, 0.25], ["O", "8f", 0.0771, 0.1707, 0.537], ["O", "8f", 0.0895, 0.3655, 0.1062], ["O", "8f", 0.1015, 0.2358, 0.7268], ["O", "8f", 0.1136, 0.4435, 0.9346], ["O", "8f", 0.1721, 0.2996, 0.2575], ["F", "8f", 0.2301, 0.0224, 0.4282]], "relaxed_in": "r²SCAN", "starting_structure": "a calculated one from the Materials Project"}, "ground_state": {"method": "r²SCAN", "program": "dft", "energy_above_hull_meV_per_atom": 22, "magnetic_order": "ferromagnetic"}, "notes_on_the_results": {"notes": ["In 10²¹ V/m², Vzz comes out as +15.0 (asymmetry 0.93) at Eu1 and −14.8 (asymmetry 0.55) at Eu2. That isn't given as a value, since the f shell isn't half full, and this calculation can't be relied on for which of its orbitals are filled.", "By Löwdin's projections, B1's p orbital along the axis of Vzz holds 0.62 electrons, and the two across it 0.59 each on average; B2's p orbital along the axis of Vzz holds 0.52 electrons, and the two across it 0.64 each on average. These counts move charge from anions to cations, so they compare only between sites with like neighbours, and to about 0.03 electron. In our tests an imbalance of under 0.2 electron followed the gradient poorly.", "Where the asymmetry is near 1, Vzz's sign and axis say little.", "The remaining notes are on the crystal's structure and ground state.", "Its Eu has a moment of about 6 μB, which marks it as trivalent, or nearly so. The real trivalent ion has no moment in its ground state, since its orbital moment, which is left out here, cancels its spin. r²SCAN also puts its one empty majority-spin 4f level at or just above the Fermi level, which closes any real gap or makes it far too narrow."]}, "run_times": {"this_property": ["r²SCAN single point with electric field gradients (42 atoms, 80 k-points, spin-polarised): 2.0 min on 16 vCPUs (AMD EPYC).", "r²SCAN single point (42 atoms, 80 k-points, spin-polarised): 2.7 min on 16 vCPUs (AMD EPYC).", "Together these used 75 vCPU-minutes."]}}